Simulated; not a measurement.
{"film": "amorphous In–Ga oxide (In:Ga = 3:1)", "defect": "one added H", "method": "Plane-wave PAW DFT in VASP 6.6.1, with the potentials In_d, Ga_d_GW, Zn, O and H, at 450 eV, in a periodic amorphous cell of about 72 metal atoms, made self-consistent at the one k-point (¼, ¼, ¼). Each run begins with a rough one in PBEsol, which in a charged cell gives a BRMIX warning, as it starts from neutral atoms. Every run is a single point at a structure that r²SCAN relaxed in our DFT code, in a cell that a learned potential had quenched. A defect's structure is a minimum from a search about one site. It needn't be the lowest there, nor its charge the stable one. The cell has one defect for about 100 O, and a uniform background cancels any charge. Its O are matched to the perfect film's by the least movement, which also names any vacant site, and a distance from the defect is from the nearest of that site and its H. The O K edge is the absorption of X-rays by one O's 1s electron, in the dipole approximation, as the mean of three polarisations. The cell is made self-consistent, without spin, with a whole 1s electron or half of one taken from that O and from the cell, in the meta-GGA r²SCAN or LAK. With that density held, the empty levels are found at four special k-points. A line's energy is its level, plus the cost in total energy of the whole hole in the same functional, plus one constant for each method, which puts crystalline ZnO's highest peak at 537.6 eV, the median of seven published spectra, which span 1.1 eV. Lines are Gaussians, 1 eV wide at half height, and there are no vibrations or excitations of a second electron. Everything is for 528 to 548 eV. The edge is where the cross-section first reaches 0.25 Mb, the mean energy is weighted by it, and a peak is a maximum that stands out by 3% of the highest. An initial-state shift is the depth of r²SCAN's 1s level with no hole, less the mean in the perfect cell. For that, the levels of the half of the atoms that lie furthest from the defect are aligned with the perfect cell's. The O is the hydroxyl's, or at a vacancy the one within 4 Å whose level the vacancy changes most, up or down. It's compared with the O at the same site of the perfect film. A film's spectrum would be the mean over all its O. The initial-state shifts aren't corrected for the charged defect's periodic images or background. In, Ga and Zn count as bonded to O within 2.65, 2.35 and 2.5 Å, and to H within 2.45, 2.2 and 2.25, and H to O within 1.3. Sites with no such form, which can be most of them, give no value. Two sites that lead to one form count once, and a quantity is over those that have it in all its methods.", "film's_making": "The film is modelled by 8 cubic, periodic and stoichiometric cells of 180 atoms, with no surface and no hydrogen of their own. A learned potential cooled each from a melt, at 10 K/ps from 1,900 to 700 K, at no pressure. r²SCAN relaxed the cells to zero pressure, though a cube keeps a shear stress of about 1 GPa, and aged them: it put a vacancy (neutral, and +2) or a proton at each O, or a hydride beside each metal atom, relaxed, undid that and relaxed again, and kept any form that was over 0.04 eV lower with no O–O or metal–metal bond. A wider search can still find lower ones. A sputtered or ALD film isn't made so, and its structure may differ.", "known_errors": "At three sites in r²SCAN with a whole hole, a 3×3×3 mesh in place of the four k-points changed the cross-section by 1% on average, and moved the edge and peaks by at most 0.1 eV, though a faint peak can come or go. No larger cell was tried, and no second code has repeated a spectrum.", "lab_check": "Six measured peaks of crystalline β-Ga₂O₃, In₂O₃ and Mg(OH)₂ were compared with our nearest ones. On the scale that we had fixed beforehand, from the highest peaks of ZnO and MgO, r²SCAN's with a whole hole were 1.0 eV off on average, or 30% of the peaks' spacing, which misses our bar of 15%. That matched different peaks of MgO, so after seeing the spectra we set the scale here on ZnO alone. On it the miss is 0.5 eV (15%) with a whole hole in either functional, which is no fresh test. Half a hole does as well on the oxides, but gives no separate first peak in the hydroxide. The heights weren't checked, and we found no measured spectrum of a film like these or of a defect.", "summary_of": "O K edges", "density_g/cm³": 6.51, "cells": 8, "the change from the perfect film in the edge of a hydroxyl's O at charge +1, in eV": {"values": 33, "how_many_of_those_are_of_a_form_that": {"leaves a lasting rearrangement of the film": 11, "lies over another that a wider search found at its site": 3, "relaxes to another structure in HSE06": 1}, "mean": {"r²SCAN, whole hole": 1.93, "r²SCAN, half a hole": 2.05, "LAK, whole hole": 2.03}, "standard_deviation": {"r²SCAN, whole hole": 0.29, "r²SCAN, half a hole": 0.33, "LAK, whole hole": 0.28}, "least": {"r²SCAN, whole hole": 1.18, "r²SCAN, half a hole": 1.15, "LAK, whole hole": 1.33}, "most": {"r²SCAN, whole hole": 2.4, "r²SCAN, half a hole": 2.48, "LAK, whole hole": 2.52}, "mean_by_the_atom's_neighbours,_or_for_a_hydroxyl's_H_by_its_O's": {"In2Ga (9 values)": {"r²SCAN, whole hole": 1.94, "r²SCAN, half a hole": 2.06, "LAK, whole hole": 2.02}, "In3 (17 values)": {"r²SCAN, whole hole": 1.91, "r²SCAN, half a hole": 2.01, "LAK, whole hole": 2.03}, "InGa (3 values)": {"r²SCAN, whole hole": 1.97, "r²SCAN, half a hole": 2.07, "LAK, whole hole": 2.11}}}, "the change from the perfect film in the mean energy of a hydroxyl's O at charge +1, in eV": {"values": 33, "how_many_of_those_are_of_a_form_that": {"leaves a lasting rearrangement of the film": 11, "lies over another that a wider search found at its site": 3, "relaxes to another structure in HSE06": 1}, "mean": {"r²SCAN, whole hole": 0.97, "r²SCAN, half a hole": 1.44, "LAK, whole hole": 0.98}, "standard_deviation": {"r²SCAN, whole hole": 0.21, "r²SCAN, half a hole": 0.22, "LAK, whole hole": 0.22}, "least": {"r²SCAN, whole hole": 0.67, "r²SCAN, half a hole": 1.02, "LAK, whole hole": 0.67}, "most": {"r²SCAN, whole hole": 1.5, "r²SCAN, half a hole": 2.02, "LAK, whole hole": 1.55}, "mean_by_the_atom's_neighbours,_or_for_a_hydroxyl's_H_by_its_O's": {"In2Ga (9 values)": {"r²SCAN, whole hole": 0.92, "r²SCAN, half a hole": 1.35, "LAK, whole hole": 0.93}, "In3 (17 values)": {"r²SCAN, whole hole": 1.04, "r²SCAN, half a hole": 1.53, "LAK, whole hole": 1.05}, "InGa (3 values)": {"r²SCAN, whole hole": 0.84, "r²SCAN, half a hole": 1.27, "LAK, whole hole": 0.85}}}, "the edge of a hydroxyl's O at charge +1, in eV": {"values": 33, "how_many_of_those_are_of_a_form_that": {"leaves a lasting rearrangement of the film": 11, "lies over another that a wider search found at its site": 3, "relaxes to another structure in HSE06": 1}, "mean": {"r²SCAN, whole hole": 533.4, "r²SCAN, half a hole": 533.38, "LAK, whole hole": 533.47}, "standard_deviation": {"r²SCAN, whole hole": 0.38, "r²SCAN, half a hole": 0.45, "LAK, whole hole": 0.36}, "least": {"r²SCAN, whole hole": 532.73, "r²SCAN, half a hole": 532.54, "LAK, whole hole": 532.85}, "most": {"r²SCAN, whole hole": 534.31, "r²SCAN, half a hole": 534.58, "LAK, whole hole": 534.25}, "mean_by_the_atom's_neighbours,_or_for_a_hydroxyl's_H_by_its_O's": {"In2Ga (9 values)": {"r²SCAN, whole hole": 533.63, "r²SCAN, half a hole": 533.61, "LAK, whole hole": 533.69}, "In3 (17 values)": {"r²SCAN, whole hole": 533.24, "r²SCAN, half a hole": 533.18, "LAK, whole hole": 533.33}, "InGa (3 values)": {"r²SCAN, whole hole": 533.32, "r²SCAN, half a hole": 533.35, "LAK, whole hole": 533.36}}}, "the mean energy of a hydroxyl's O at charge +1, in eV": {"values": 33, "how_many_of_those_are_of_a_form_that": {"leaves a lasting rearrangement of the film": 11, "lies over another that a wider search found at its site": 3, "relaxes to another structure in HSE06": 1}, "mean": {"r²SCAN, whole hole": 539.3, "r²SCAN, half a hole": 539.94, "LAK, whole hole": 539.3}, "standard_deviation": {"r²SCAN, whole hole": 0.32, "r²SCAN, half a hole": 0.34, "LAK, whole hole": 0.34}, "least": {"r²SCAN, whole hole": 538.81, "r²SCAN, half a hole": 539.37, "LAK, whole hole": 538.8}, "most": {"r²SCAN, whole hole": 540.26, "r²SCAN, half a hole": 540.87, "LAK, whole hole": 540.31}, "mean_by_the_atom's_neighbours,_or_for_a_hydroxyl's_H_by_its_O's": {"In2Ga (9 values)": {"r²SCAN, whole hole": 539.49, "r²SCAN, half a hole": 540.16, "LAK, whole hole": 539.5}, "In3 (17 values)": {"r²SCAN, whole hole": 539.19, "r²SCAN, half a hole": 539.79, "LAK, whole hole": 539.19}, "InGa (3 values)": {"r²SCAN, whole hole": 539.27, "r²SCAN, half a hole": 539.95, "LAK, whole hole": 539.26}}}}